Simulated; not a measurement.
{"property": "migration barrier, by several methods", "host": "CdTe", "host_structure": "zinc-blende", "defect": "interstitial Br", "charge": 1, "unpaired_electrons": 0, "definition": "The highest point of the lowest path that was found on which the guest can travel without end in at least one direction, counted from the defect's lowest form (a form is a relaxed local minimum), at a fixed charge and spin. As for diffusion in equilibrium, the path needn't pass through that form, though a guest that starts there has to get out of it first. The guest may take a host atom's site while that atom stays beside it (within 3.3 Å for the lowest form, unless the path has a lower one, and about 4.7 Å on the way, or 0.3 Å more in the larger cell). It leaves out the energy to form the defect, and any trapping at others. That path is r²SCAN's, for travel in all three dimensions. A rough first look in r²SCAN tried the charges +1 and −1. This one was taken as the lowest of those over part of the gap. It needn't be the stable one at a given Fermi level.", "in_every_method": "The structures are r²SCAN's, in fixed supercells on the host's r²SCAN lattice, and the other methods' values are at those. A method shares the doubts of those that it builds on. There is no zero-point, thermal or spin–orbit term, and the two functionals have no added dispersion term. The values are for supercells with no spin polarisation, and a state with opposite moments on two parts of the defect can be lower. A charged cell has a uniform background, and no correction, which would nearly cancel in a barrier.", "check_against_measurements": "Only the two functionals were set against measurements of anything like this defect. The search can miss a lower form or path, which no later method would mend, and a measured barrier can include trapping or be along a harder direction.", "methods": [{"method": "r²SCAN", "program": "dft", "how": "Plane-wave PAW DFT, on the host's r²SCAN lattice, with the supercell fixed and all atoms free. Forms were relaxed from many starts and joined by climbing-image elastic bands, in r²SCAN at 420 eV, in 64 sites with 2×2×2 k-points. The search then went on from its low forms and hops in 128 sites with one mean-value k-point. In all it took 70 relaxations and 45 bands in r²SCAN. r²SCAN's barrier is from single points on the deciding structures, at 520 eV with 2×2×2 k-points. Those runs were made earlier, and aren't among the times below.", "known_error": "It missed 10 loosely measured barriers of interstitials, most in nitrides, by 0.43 eV on average (at worst 1.15 too low).", "barrier_eV": 0.56}, {"method": "HSE06", "program": "dft", "how": "r²SCAN's value, plus the change from r²SCAN to HSE06 in self-consistent single points, in 64 sites at 520 eV with 2×2×2 k-points.", "known_error": "With its own structures it did about as well as r²SCAN on those.", "barrier_eV": 0.54}, {"method": "RPA+ on r²SCAN's orbitals", "program": "dft", "how": "r²SCAN's value, plus the change from r²SCAN to exact exchange with random-phase correlation and a local short-range correction, evaluated once on r²SCAN's orbitals. That is for the whole cell of 64 sites at 500 eV, without the cores' correlation, at the one k-point (½, ½, 0).", "known_error": "It wasn't checked on this sort of defect, and was no nearer than r²SCAN to other guests' measured barriers. Another k-point moved its change by up to 0.24 eV in a test with a small gap, and by 0.03 or less in four others.", "barrier_eV": 0.53, "each_run_with_its_scf": ["66.5 minutes on 32 vCPUs, with 42 GiB", "64.8 minutes on 32 vCPUs, with 42 GiB"]}, {"method": "RPA+ on HSE06's orbitals", "program": "dft", "how": "HSE06's value, plus the change from HSE06 to exact exchange with random-phase correlation and a local short-range correction, evaluated once on HSE06's orbitals. That is for the whole cell of 64 sites at 500 eV, without the cores' correlation, at the one k-point (½, ½, 0).", "known_error": "It wasn't checked on this sort of defect, and was no nearer than r²SCAN to other guests' measured barriers. Other k-points moved its change by up to 0.05 eV in five hops in Si and Ge.", "barrier_eV": 0.52, "each_run_with_its_scf": ["110.8 minutes on 60 vCPUs, with 51 GiB", "120.0 minutes on 60 vCPUs, with 51 GiB"]}, {"method": "CCSD(T) embedded in RPA+", "program": "dft", "how": "The value in RPA+ on HSE06's orbitals, plus the change when coupled cluster with singles, doubles and perturbative triples replaces it for a region around the defect, in the same cell and at the same k-point. It keeps about 8 to 11 virtual natural orbitals for each occupied one, with an MP2 correction for more. The rest of the crystal stays in RPA+.", "known_error": "It wasn't checked on this sort of defect, and was no nearer than r²SCAN to other guests' measured barriers. A larger region or more virtual orbitals moved it by up to 0.03 eV in five simple closed-shell hops.", "why_null": "It wasn't run, since a region of whole shells, with all the nearest neighbours of the atoms that change, would have over about 48 occupied orbitals, the limit that was set for these machines' memory.", "barrier_eV": null}], "structures": {"about": "r²SCAN's places in the smaller cell, in Å, of the atoms near the change, at the minimum and then at the saddle, where like atoms are paired by nearness. The saddle needn't lie beside the minimum, so the arrows needn't show a single hop, and an atom's periodic image may be nearer to the guest than the place that is shown.", "unit_cell_ang": [[6.557, 0.0, 0.0], [0.0, 6.557, 0.0], [0.0, 0.0, 6.557]], "supercell_ang": [[0.0, 0.0, 13.115], [13.115, 0.0, 0.0], [0.0, 13.115, 0.0]], "atoms": ["Br 0.00 0.00 0.00 → -0.01 -0.42 0.73", "Te 0.08 -2.13 -2.18 → 0.40 -0.82 -1.75", "Cd 2.80 -2.33 -2.40 → 2.32 -2.74 -2.63", "Cd 2.17 1.22 1.18 → 2.30 1.28 1.25", "Te 0.02 -4.12 -4.19 → 0.36 -4.07 -4.16", "Cd -1.32 0.76 -2.59 → -1.49 1.07 -2.75", "Cd -1.36 -2.52 0.78 → -1.71 -2.72 1.25"]}, "run_times": ["r²SCAN single point, in the DFT code, 2 runs (65 atoms): 51 to 57 s each on 16 vCPUs (AMD EPYC).", "HSE06 single point, in the DFT code, 2 runs (65 atoms): 308 to 475 s each on 16 vCPUs (AMD EPYC, Intel Xeon).", "RPA+ single point on r²SCAN's orbitals, in the DFT code, 2 runs (65 atoms): 3,888 to 3,993 s each on 32 vCPUs (AMD EPYC).", "RPA+ single point on HSE06's orbitals, in the DFT code, 2 runs (65 atoms): 6,652 to 7,203 s each on 60 vCPUs (Intel Xeon)."]}